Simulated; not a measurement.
{"property": "adsorption energy", "adsorbate": "SiF4", "adsorbate_name": "silicon tetrafluoride", "adsorbate_formula": "F4Si", "surface": "TiN(111), with a full layer of NH in the places of the next N", "series": ["Adsorption of the compounds SiX4 on TiN(111), with a full layer of NH in the places of the next N, changing the ligands", "Adsorption of the compounds MF4 on TiN(111), with a full layer of NH in the places of the next N, changing the central atom M", "Adsorption of SiF4 on NHx-ended nitrides, changing the nitride", "Adsorption of SiF4 on TiN(111), changing how the surface is ended"], "definition": "The energy of the slab with one adsorbate, less those of the relaxed clean slab and the free adsorbate, so that a negative one means binding. It has no zero-point, thermal or spin–orbit term.", "method": "Plane-wave PAW DFT, with a dipole correction and Gaussian smearing of 0.2 eV, extrapolated to none. r²SCAN+rVV10 relaxed the slabs at a cutoff of 570 eV with a shifted 2×2 mesh, and their energies are single points with a shifted 3×3 mesh. rev-vdW-DF2 and vdW-DF2 each relaxed the lowest structure and its references again, with no search of its own (so a looser form may be lower in it) and with the slab scaled to its own lattice, at 510 eV (570 for vdW-DF2). The free adsorbate is in a box, at Γ with 0.01 eV of smearing. The DFT code's cutoffs are the middle of a smooth edge, and its single points have its search for lower electronic states. The slab's runs have no spin.", "slab": "The slab was cut from the bulk crystal, with 7 atomic layers, of which 4 are Ti. The lowest 3 are held at the bulk's places. A held layer of O covers its back. Its cell has 48 Ti, 48 N, 12 H and 12 O, and one adsorbate on one side, which is 1.08 per nm².", "search": "The learned potential PET-MAD with D3 and another learned potential proposed poses from 208 starts and 48 further moves. DFT took a few steps in 10 trials, and went on to relax 4. The search was for the whole molecule, and didn't look for its reactions, whose products may lie much lower. Starts were put in contact, so a barrier may lie between the gas and a structure here.", "known_errors": "This sort of face wasn't checked against measurements. On others r²SCAN+rVV10 mostly bound small adsorbates too strongly, with mean errors of 23% for atoms, radicals and CO on bare metals, 31% for other molecules there and 41% on bare conducting compounds. Against the RPA on its own structures, on Cu, Ru, Mo and TiN, r²SCAN+rVV10 bound molecules more strongly by 0.42 eV on average (44%, in 38 cases), and atoms and radicals by 0.45 eV (12%, in 17). rev-vdW-DF2 did so by 21% and 13%. In 70 random cases, two searches that were at least as thorough as this one differed by over 0.05 eV in five (by up to 1.2 eV, or about 50%), and in a sixth only one of them found a minimum with the molecule whole. So a lower structure is missed in a few per cent or more. In 25 cases, 1.3 to 2 times the area moved the energy by 0.02 eV on average (1%), and 0.19 at most. On ten metallic faces two more held layers moved CO's and O's energies by 0.06 eV on average (2%), and by 0.13 at most.", "notes": ["The full, ordered layer is an idealised ending."], "adsorption_energy_eV": {"r²SCAN+rVV10": -0.26, "rev-vdW-DF2": -0.19, "vdW-DF2": -0.23}, "agreement": "The 3 functionals agree on the sign. They span 0.07 eV, or 27% of r²SCAN+rVV10's value.", "in_r²SCAN+rVV10": {"geometry": {"about": "A bond here is a distance within 0.4 Å of the sum of two covalent radii, or 0.3 Å with H.", "binding": "No atom of it is within bonding distance of the surface, and it has no ordinary hydrogen bond.", "pair_that_comes_nearest_to_a_bond_ang": {"adsorbate Si to surface H": 3.06}, "height_of_its_lowest_F_over_the_outermost_N_ang": 2.97, "its_most_changed_bonds_free_and_adsorbed_ang": {"Si–F": [[1.559, 1.561], [1.559, 1.56], [1.559, 1.56], [1.559, 1.56]]}, "largest_move_in_the_slab_but_for_H_ang": {"Ti": 0.03}, "shortest_distance_to_its_periodic_images_ang": 8.23}, "parts_of_the_energy_eV": {"straining_the_slab": 0.01, "straining_the_adsorbate": 0.0, "joining_the_two_in_those_shapes": -0.27}, "rVV10's_term_within_the_whole_eV": -0.19, "bader_charges_e": {"net_on_the_adsorbate's_atoms": -0.03}, "dipole_of_the_free_adsorbate_debye": 0.0, "work_function_clean_and_covered_eV": [2.49, 2.56], "vibrations": {"about": "Harmonic and unscaled. The slab is fixed. Modes against the surface are rough, and those under 100 cm⁻¹ aren't listed.", "free_per_cm": [1028, 1026, 1025, 790, 381, 380, 380, 260, 259], "adsorbed_per_cm": [1020, 1019, 1019, 786, 377, 377, 372, 260, 259], "change_of_zero_point_energy_on_adsorption_eV": 0.01}, "other_relaxed_structures": [{"binding": "Its Si is bonded to 1 N of the surface. It accepts 6 hydrogen bonds. Within the slab 1 Ti–H bond formed.", "closest_bonds": ["adsorbate Si (which had bonds to 4 F) to surface N (which had bonds to 1 H and 3 Ti), 1.80 Å"], "energy_from_the_same_zero_eV": -0.22}], "structure": {"about": "In Å, from the slab's nearest atom, with z along the outward normal.", "cell_ang": [[10.347, 0.0, 0.0], [-5.174, 8.961, 0.0], [0.0, 0.0, 27.0]], "adsorbate": ["Si -1.81 0.02 2.47", "F -1.07 -1.26 1.96", "F -1.07 1.30 1.96", "F -3.29 0.02 1.96", "F -1.81 0.02 4.03"], "nearest_atoms_of_the_slab": ["H 0.00 0.00 0.00", "H -2.74 1.58 0.00", "H -2.74 -1.58 0.00", "H -0.11 2.97 0.00", "H -0.11 -2.97 0.00", "H -5.26 0.00 0.00", "N -0.09 0.01 -1.01", "N -2.69 1.51 -1.01", "N -2.69 -1.48 -1.01", "N -0.10 3.00 -1.01", "N -0.10 -2.98 -1.01", "N -5.27 0.01 -1.01"]}}, "as_the_other_functionals_relaxed_it": {"rev-vdW-DF2": {"lattice_longer_by_percent": 0.1, "distance_from_its_Si_to_H_ang": 3.21}, "vdW-DF2": {"lattice_longer_by_percent": 2.5, "distance_from_its_Si_to_H_ang": 3.2}}, "orbital_levels_from_the_vacuum_eV": {"about": "An empty level within 1.2 eV of the vacuum is left out.", "r²SCAN+rVV10": {"free_adsorbate": {"highest_filled": -11.15}}}, "runs_below": "They are those on the slab with its adsorbate, and any that ran out of memory. The references' had like inputs, and are left out with their warnings. The first steps were stopped after six on purpose, which the DFT code can call a failure.", "run_times": ["relaxations with a learned potential, and not DFT (125 atoms): 21 s on one shared H100.", "search for poses with the learned potential PET-MAD-S 1.6.0 and D3 (125 atoms): 1,638 s on 16 vCPUs (AMD EPYC).", "r²SCAN+rVV10 first steps from several poses in the DFT code, 3 runs (125 atoms): 386 to 962 s each on 8 vCPUs (AMD EPYC).", "r²SCAN+rVV10 forces at displaced structures, for vibrations, in the DFT code (125 atoms): 2,462 s on 8 vCPUs (AMD EPYC).", "run in the DFT code that needed more memory: 663 s on 8 vCPUs (AMD EPYC).", "r²SCAN+rVV10 single point (125 atoms): 330 s on 16 vCPUs (AMD EPYC).", "r²SCAN+rVV10 single point, 3 runs (125 atoms): 534 to 596 s each on 8 vCPUs (AMD EPYC).", "rev-vdW-DF2 relaxation (125 atoms): 236 s on 8 vCPUs (AMD EPYC).", "rev-vdW-DF2 single point (125 atoms): 110 s on 8 vCPUs (Intel Xeon).", "vdW-DF2 relaxation (125 atoms): 214 s on 8 vCPUs (AMD EPYC).", "vdW-DF2 single point (125 atoms): 138 s on 8 vCPUs (Intel Xeon)."]}